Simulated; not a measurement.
{"formula": "FeCm2SbO7", "space_group": "Imma", "property": "band gap", "method": {"name": "HSE06, without phonons or spin–orbit coupling, but for the values that name the coupling", "program": "dft", "known_error": "We have no test on such magnets, and in our tests on four magnetic dioxides of actinides HSE06 missed the measured gap by 0.3 eV on average."}, "notes": ["HSE06's band edges were sought on its k-mesh, at points where the ground state's bands lie at or near their edges, and where its own levels pointed to a narrower gap. So a place that symmetry doesn't fix is usually taken from those bands, and is only rough.", "Excitations within a partly filled d shell can absorb light far below this gap.", "That is with the moments along c, and is only an estimate, since a magnet's band edges may be other states in the two methods.", "Coordinates of k are in the reciprocal axes of the conventional cell.", "The remaining notes are on the crystal's structure and ground state.", "Nearly all the compounds of Cm from which the hull is built are copies of like elements' compounds, so a missing competing phase is likelier than usual.", "r²SCAN+U can choose the wrong magnetic order, or give one to a crystal that really has none."], "values": {"band_gap_eV": 3.17, "gap_type": "indirect", "valence_top_at": "near k = (0.35, 0.59, 0.27)", "conduction_bottom_at": "Γ", "least_direct_gap_eV": 3.4, "least_direct_gap_at": "zone-boundary point k = (0.5, 0.5, 0)", "band_gap_with_spin_orbit_eV": 2.9, "sizes_of_the_largest_moments_within_atomic_spheres_μB": {"Cm": 6.36, "Fe": 4.08}}, "structure": {"cell": {"a": 7.334, "b": 7.429, "c": 10.406}, "sites": [["Fe", "4c", 0.25, 0.25, 0.25], ["Cm", "4a", 0, 0, 0], ["Cm", "4d", 0.25, 0.25, 0.75], ["Sb", "4b", 0, 0, 0.5], ["O", "4e", 0, 0.25, 0.1671], ["O", "4e", 0, 0.25, 0.5748], ["O", "4e", 0, 0.25, 0.8738], ["O", "16j", 0.1992, 0.0395, 0.3752]], "relaxed_in": "r²SCAN+U (U = 2.5 eV on Fe)", "starting_structure": "a guess, made by putting other elements into another crystal's structure, with its cell estimated from like compounds, by learned potentials and a fit to DFT's volumes"}, "ground_state": {"method": "r²SCAN+U", "program": "dft", "energy_above_hull_meV_per_atom": 1, "band_gap_eV": 2.02, "band_gap_with_spin_orbit_eV": 1.75, "magnetic_order": "antiferromagnetic"}, "notes_on_the_results": {"notes": ["The gap with spin–orbit coupling is HSE06's, less the 0.27 eV that the coupling takes from the gap in r²SCAN+U on this structure."]}, "run_times": {"this_property": ["HSE06 single point with band energies (22 atoms, 3×3×3 k-mesh, bands at 7 k-points, spin-polarised): 11 min on 16 vCPUs (Intel Xeon)."]}}